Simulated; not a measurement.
{"site": "a vacancy of O", "place": "2.6 Å into the amorphous SiO₂ from interface 1, the upper (001) face of Si₀.₇₅Ge₀.₂₅ under SiO₂", "stack": "HfO₂/SiO₂ on Si₀.₇₅Ge₀.₂₅(001)", "model": "The clean cell has 289 atoms and is 10.9 × 10.9 Å in the plane. It repeats 16 Å of Si₀.₇₅Ge₀.₂₅, 6 Å of amorphous SiO₂, 10 Å of amorphous HfO₂ and 6 Å of amorphous SiO₂, with no vacuum. The cell is a periodic stack of 16 Å of Si₀.₇₅Ge₀.₂₅(001), at Si's r²SCAN lattice in the plane, and 10 Å of amorphous HfO₂, of about 9.5 g/cm³, with 6 Å of amorphous SiO₂ between them on each side. The alloy is ordered, and its outermost plane on each face is all Si. The channel's two faces have 24 Si–O and 4 Si–H bonds, and 2 Si–Si between their own atoms. The film has just enough oxygen to close every shell. The learned potentials NEP89 and PET-MAD melted the film and cooled it over about 160 ps, with restraints that kept the faces' chosen bonds, the layers and a small dipole, and kept it from crystallising. It was chosen from several such quenches for a clean gap and a weak field in the channel, in r²SCAN, as HfO₂/SiO₂ on Si(001), whose elements were then changed. r²SCAN made and undid 12 defects in it, to let it settle, and relaxed its atoms and its period. A real interface has many local structures, and this is only one model.", "method": "Plane-wave PAW DFT in our DFT code, with waves that fade out about a cutoff of 510 eV and end at 561, the one k-point (¼, ¼, ¼) and 0.01 eV of Gaussian smearing. A model of springs sketched routes for this step, with its possible partners and the sides from which they meet. PET-MAD and another learned potential followed those, and proposed 6 routes. The meta-GGA r²SCAN took a single point at each one's top, and relaxed the ends of each, with all atoms free in a fixed lattice. It ran a climbing-image nudged elastic band of five inner images on 3 of them, and the one with about the lowest top is given, with a preference for the named bonds and for low ends. The screened hybrid HSE06 then relaxed that route's ends and band again. The values in the double range-separated hybrid HISS are single points on HSE06's structures. The values in r²SCAN+rVV10 and the GGA RPBE are single points on r²SCAN's structures. The periodic images of each stage's fitted dipole are removed by this study's own model of layered dielectrics. Every functional's start, top and end were solved with a search for lower electronic states. This is one step at one site of one model, and another mechanism can be lower. The energies have no vibrations, tunnelling or temperature.", "known_errors": "Against 10 measured activation energies of H₂'s reaction with dangling bonds and of the H's loss, with zero-point terms, HSE06 was 0.35 eV off on average (16% of their size). That missed our marks, but beat predicting no change between like cases. The others' mean misses were: HISS 0.36 eV (17%), r²SCAN 0.39 eV (18%). At the Si and Ge of a channel, its barriers counted from H₂ in the gas were on average 0.33 eV too low (21%), and its energies to free an H atom 0.48 eV too high (18%). Some of the measured barriers count from H₂ dissolved in the oxide, which could move that first error by 0.1 eV (6%) either way. Those are all in Si, SiGe, SiC or SiO₂, and no other material's, passivant's or step's energy was checked. In 162 cases drawn at random, a wider search from another seed found a top over 0.1 eV lower in r²SCAN for 11, by up to 1.05 eV (65% of its barrier). In 124 cases, VASP's r²SCAN barrier on the same structures differed by 0.01 eV on average (0.9%). A site alone was relaxed once from the clean stack's structure, with no search for lower forms. ", "notes": ["The path was begun for the named step, so a more direct one between these ends can be much lower.", "In HSE06 and r²SCAN the step between the relaxed ends differs from its name, as Si217–Si251 is parted at both ends.", "In r²SCAN another route's start, with the reactants placed otherwise, lies 0.18 eV under this one's, so the barrier from there is that much higher."], "conventions": "The reaction energy is the end's less the start's. Each is this route's own local minimum, with the reactants or the products side by side, and their lowest form can lie well under it. Atoms keep their numbers in the clean stack, but for added ones and the site's own H, which follow those, and z runs across the layers. Each near atom is given in one periodic image, so a bond may cross the cell's edge. An IAO charge is an atom's charge in our DFT code's intrinsic atomic orbitals.", "bonds_in_HSE06": {"broken": ["H290–H291"], "formed": ["Hf140–O277", "Si217–H291", "Si251–H290"]}, "barrier_eV": {"HSE06": 1.49, "HISS": 1.61, "r²SCAN": 1.48, "r²SCAN+rVV10": 1.49, "RPBE": 1.43}, "reverse_barrier_eV": {"HSE06": 3.95, "HISS": 4.26, "r²SCAN": 3.86, "r²SCAN+rVV10": 3.81, "RPBE": 3.62}, "reaction_energy_eV": {"HSE06": -2.46, "HISS": -2.64, "r²SCAN": -2.37, "r²SCAN+rVV10": -2.32, "RPBE": -2.19}, "eV over the neutral site alone and H₂ in the gas": {"start": {"HSE06": 0.31, "HISS": 0.27, "r²SCAN": 0.23, "r²SCAN+rVV10": 0.13, "RPBE": 0.57}, "top": {"HSE06": 1.8, "HISS": 1.88, "r²SCAN": 1.72, "r²SCAN+rVV10": 1.62, "RPBE": 2.0}, "end": {"HSE06": -2.15, "HISS": -2.38, "r²SCAN": -2.14, "r²SCAN+rVV10": -2.19, "RPBE": -1.63}}, "agreement_of_the_functionals": {"spread_of_the_barrier": "0.18 eV, or 12% of HSE06's barrier", "all_give_the_reaction_energy_one_sign": true}, "paths": {"HSE06": {"distance_along_it_angstrom": [0.0, 1.04, 2.07, 3.44, 5.04, 6.57, 8.0], "uncorrected_energy_eV": [0.0, 0.02, 0.0, 0.3, 1.49, -2.01, -2.46], "lengths_angstrom": {"Hf140–O277": [3.1, 3.1, 3.1, 3.07, 2.97, 2.93, 2.8], "Si217–Si251": [2.7, 2.7, 2.7, 2.87, 3.38, 3.8, 4.0], "Si217–H291": [2.84, 3.5, 2.87, 2.73, 1.86, 1.46, 1.45], "Si251–H290": [2.88, 2.84, 2.87, 2.5, 2.2, 1.45, 1.46], "H290–H291": [0.74, 0.74, 0.74, 0.74, 0.83, 1.79, 2.03]}}, "r²SCAN": {"distance_along_it_angstrom": [0.0, 0.88, 1.88, 2.98, 4.1, 5.14, 6.08], "uncorrected_energy_eV": [0.0, 0.11, 0.66, 1.48, -1.28, -2.27, -2.37], "lengths_angstrom": {"Hf140–O277": [3.08, 3.08, 2.99, 2.93, 2.92, 2.83, 2.76], "Si217–Si251": [2.7, 2.79, 3.05, 3.38, 3.63, 3.92, 3.99], "Si217–H291": [2.85, 2.89, 2.5, 1.86, 1.47, 1.45, 1.45], "Si251–H290": [2.89, 2.67, 2.47, 2.19, 1.49, 1.46, 1.46], "H290–H291": [0.74, 0.74, 0.75, 0.85, 1.59, 2.07, 2.04]}}}, "hydrogen's_vibrations_in_r²SCAN": {"moving_atoms_with_all_others_held": ["H290", "H291"], "harmonic_modes_per_cm": {"start": [210, 249, 362, 426, 529, 4449], "top": ["800i", 327, 871, 915, 1471, 2724], "end": [820, 849, 854, 961, 2322, 2394], "H₂ in the gas": [4437]}, "zero_point_energy_to_add_eV": {"barrier": {"H": 0.005, "D": 0.004}, "top_over_H₂_in_the_gas": {"H": 0.12, "D": 0.08}, "reverse_barrier": {"H": -0.117, "D": -0.083}, "reaction_energy": {"H": 0.122, "D": 0.087}}}, "rates": {"about": "Estimates as (kT/h) exp(−barrier/kT), with any zero-point term above, and with no entropy or tunnelling. They are for atoms that already lie as at that end, so the supply of a reactant isn't in them. A barrier under 0.15 eV has none, nor has a path with no top between its ends, or an end that is held or that lies over a dip. The isotope ratio is from the harmonic partition functions of the modes above. An error of 0.1 eV is a factor of 18 at 125 °C, and of 6 at 400 °C.", "forward at 125 °C": {"log10_per_second": {"HSE06": -6.0, "HISS": -7.5, "r²SCAN": -5.9, "r²SCAN+rVV10": -6.0, "RPBE": -5.2}, "spread_in_decades": 2.3, "rate_over_that_with_D_for_every_moving_H": 1.8}, "forward at 400 °C": {"log10_per_second": {"HSE06": 2.0, "HISS": 1.1, "r²SCAN": 2.0, "r²SCAN+rVV10": 2.0, "RPBE": 2.4}, "spread_in_decades": 1.3, "rate_over_that_with_D_for_every_moving_H": 1.8}, "reverse at 125 °C": {"log10_per_second": {"HSE06": -35.6, "HISS": -39.5, "r²SCAN": -34.5, "r²SCAN+rVV10": -33.8, "RPBE": -31.4}, "spread_in_decades": 8.1, "rate_over_that_with_D_for_every_moving_H": 2.5}, "reverse at 400 °C": {"log10_per_second": {"HSE06": -15.6, "HISS": -17.9, "r²SCAN": -14.9, "r²SCAN+rVV10": -14.5, "RPBE": -13.1}, "spread_in_decades": 4.8, "rate_over_that_with_D_for_every_moving_H": 1.8}}, "electrons_in_HSE06": {"gap of Si₀.₇₅Ge₀.₂₅, eV": 0.91, "start": {"iao_charges": {"H290": 0.02, "H291": -0.01, "Si251": 1.37, "Si217": 1.37}}, "top": {"iao_charges": {"H290": 0.02, "H291": 0.04, "Si251": 1.02, "Si217": 1.69}, "localised orbitals over the valence edge of Si₀.₇₅Ge₀.₂₅": [{"eV": -0.58, "spin": "both", "filling": 1.0, "largest_shares": {"Si251": 0.35, "H290": 0.13, "H291": 0.08, "O105": 0.06}}]}, "end": {"iao_charges": {"H290": -0.2, "H291": -0.19, "Si251": 1.58, "Si217": 1.57}}}, "ends_in_HSE06": {"start": [{"atom": "H290", "bonds_angstrom": {"H291": 0.741}}, {"atom": "H291", "bonds_angstrom": {"H290": 0.741}}, {"atom": "Si251", "bonds_angstrom": {"O289": 1.619, "O105": 1.629, "O220": 1.644}, "bond_angles_degrees": [100.1, 102.3, 107.3]}, {"atom": "Si217", "bonds_angstrom": {"O221": 1.613, "O129": 1.643, "O272": 1.686}, "bond_angles_degrees": [101.4, 105.7, 109.8]}], "end": [{"atom": "H290", "bonds_angstrom": {"Si251": 1.458}}, {"atom": "H291", "bonds_angstrom": {"Si217": 1.449}}, {"atom": "Si251", "bonds_angstrom": {"H290": 1.458, "O289": 1.606, "O220": 1.617, "O105": 1.62}, "bond_angles_degrees": [107.0, 107.8, 108.0, 109.6, 111.0, 113.4]}, {"atom": "Si217", "bonds_angstrom": {"H291": 1.449, "O221": 1.607, "O272": 1.617, "O129": 1.627}, "bond_angles_degrees": [105.8, 107.3, 109.8, 110.4, 110.7, 113.0]}]}, "near_atoms_in_HSE06_angstrom": {"start": {"H291": [-0.05, -1.05, -0.43], "H290": [-0.5, -1.62, -0.31], "Si217": [-0.46, 1.54, 0.68], "O272": [1.09, 1.11, 0.19], "O156": [0.66, -1.59, 2.08], "O97": [-0.9, 1.3, -2.21], "O221": [-0.26, 1.68, 2.28], "O105": [-2.58, -0.45, -1.27], "Si119": [2.64, 0.55, 0.1], "O120": [2.73, -0.93, 0.73], "Si251": [-2.73, 0.13, 0.25], "O98": [1.73, -1.51, -2.3], "O129": [-0.83, 3.04, 0.14], "Si94": [-2.03, 0.18, -2.66], "Si254": [2.16, -2.08, 1.67], "H102": [0.94, 3.03, -1.67], "O100": [0.46, -3.57, -1.36], "Si91": [0.19, 2.41, -2.79], "Si89": [0.7, -2.69, -2.73], "O289": [-2.99, -1.14, 1.22], "O262": [-1.64, -2.62, 2.75], "O214": [2.05, -3.47, 0.82], "Hf260": [-1.11, 1.62, 3.99], "O220": [-4.23, 0.79, 0.23], "Si138": [-3.18, -2.18, 2.44], "Si175": [-0.97, 4.65, 0.34], "O190": [-2.98, 1.73, 3.2], "O169": [-4.94, 2.83, 1.47], "Si282": [-4.43, 2.4, 2.95], "Si160": [5.42, 1.83, 0.3], "H104": [-5.45, -2.88, -1.21], "Hf140": [-4.75, -4.85, 3.4], "O277": [-4.88, 4.79, 6.24]}, "top, those over 0.1 Å from the start": {"H291": [0.0, 0.0, 0.0], "H290": [-0.79, 0.19, 0.21], "Si217": [-0.09, 1.71, 0.72], "O272": [1.44, 1.52, 0.21], "O221": [-0.14, 1.63, 2.29], "O105": [-2.48, -0.58, -1.23], "Si119": [2.82, 0.65, 0.13], "O120": [2.69, -0.8, 0.79], "Si251": [-2.98, 0.03, 0.25], "O98": [1.71, -1.41, -2.24], "O129": [-0.7, 3.09, 0.16], "O100": [0.44, -3.44, -1.31], "O289": [-3.46, -1.3, 1.12], "O262": [-1.7, -2.54, 2.57], "O220": [-4.5, 0.58, -0.19], "Si138": [-3.31, -2.25, 2.38], "O190": [-2.97, 1.69, 3.39], "O169": [-4.63, 2.62, 1.39], "Si160": [5.48, 1.82, 0.21], "Hf140": [-4.78, -4.93, 3.46]}, "end, those over 0.1 Å from the start": {"H291": [-0.73, 0.68, 0.24], "H290": [-2.6, 0.6, 1.03], "Si217": [0.01, 1.82, 0.73], "O272": [1.53, 1.61, 0.23], "O221": [-0.03, 1.88, 2.34], "O105": [-2.52, -0.55, -1.23], "Si119": [2.85, 0.69, 0.15], "O120": [2.74, -0.75, 0.84], "Si251": [-3.33, -0.3, 0.15], "O98": [1.73, -1.38, -2.24], "O129": [-0.65, 3.2, 0.18], "O100": [0.45, -3.4, -1.32], "Si89": [0.71, -2.57, -2.71], "O289": [-3.64, -1.65, 0.97], "O262": [-1.71, -2.52, 2.5], "O214": [2.16, -3.32, 0.75], "Hf260": [-0.99, 1.62, 3.98], "O220": [-4.75, 0.36, -0.26], "Si138": [-3.34, -2.41, 2.36], "Si175": [-0.94, 4.78, 0.37], "O190": [-2.92, 1.64, 3.42], "O169": [-4.49, 2.42, 1.36], "Si282": [-4.33, 2.24, 2.95], "Si160": [5.48, 1.76, 0.21], "Hf140": [-4.8, -5.04, 3.53], "O277": [-4.9, 4.75, 6.1]}}, "other_routes_in_r²SCAN": ["Its top lies 0.01 eV under the given one's, and in it Si217–Si251 doesn't change as named.", "It came to the given one's energies again."], "run_times": ["r²SCAN relaxation in our DFT code (289 atoms): 197 s on 16 vCPUs (AMD EPYC).", "r²SCAN single point with a search for lower states in our DFT code, 2 runs (288 to 289 atoms): 242 to 594 s each on 32 vCPUs (AMD EPYC).", "sketches of the reaction's routes from a model of springs: 3 s on 2 vCPUs (AMD EPYC).", "searches for saddles and their ends with a learned potential, and not DFT (290 atoms): 67 s on one shared H100.", "r²SCAN single point in our DFT code, 6 runs (290 atoms): 73 to 293 s each on 16 vCPUs (AMD EPYC, Intel Xeon).", "r²SCAN relaxation of a reaction's end in our DFT code, 10 runs (290 atoms): 200 to 1,134 s each on 16 vCPUs (AMD EPYC, Intel Xeon, Intel Xeon 6975P-C).", "search of the reaction's routes with the learned potential PET-MAD (290 atoms): 1,078 s on 16 vCPUs (AMD EPYC).", "r²SCAN relaxation of a reaction's end in our DFT code, 3 runs (288 to 290 atoms): 16 to 18 s each on one H100.", "r²SCAN elastic band in our DFT code, 3 runs (290 atoms): 83 to 105 s each on one H100.", "r²SCAN single point with a search for lower states in our DFT code, 3 runs (290 atoms): 22 to 35 s each on one H100.", "HSE06 relaxation in our DFT code (289 atoms): 642 s on 32 vCPUs (AMD EPYC).", "HSE06 single point with a search for lower states in our DFT code (289 atoms): 87 s on one H200.", "HSE06 relaxation of a reaction's end in our DFT code, 3 runs (288 to 290 atoms): 23 to 31 s each on one H100.", "HSE06 elastic band in our DFT code (290 atoms): 255 s on one H100.", "HSE06 single point with a search for lower states in our DFT code, 4 runs (288 to 290 atoms): 80 to 101 s each on one H100.", "HISS single point with a search for lower states in our DFT code, 5 runs (288 to 290 atoms): 100 to 108 s each on one H100.", "RPBE single point with a search for lower states in our DFT code, 4 runs (288 to 290 atoms): 14 to 24 s each on one H100.", "RPBE single point with a search for lower states in our DFT code (289 atoms): 91 s on 32 vCPUs (AMD EPYC).", "r²SCAN+rVV10 single point with a search for lower states in our DFT code, 4 runs (288 to 290 atoms): 16 to 33 s each on one H100.", "r²SCAN+rVV10 single point with a search for lower states in our DFT code (289 atoms): 119 s on 32 vCPUs (AMD EPYC).", "r²SCAN displacements of hydrogen in our DFT code, 3 runs (290 atoms): 790 to 1,019 s each on 16 vCPUs (AMD EPYC, Intel Xeon)."]}